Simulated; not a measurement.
{"material": "amorphous SiO₂/largely crystalline HfO₂ with an oxide layer of 50% B and 50% La", "family": "dipole layers between amorphous silica and largely crystalline hafnia", "design": {"dopant": "B", "codopant": "La", "share": 50}, "added_cations_1e14_per_cm2": {"B": 3.63, "La": 3.63}, "method": "Learned potentials made this structure. NEP89 quenched the two films, and PET-MAD relaxed them, and then, with every mass set to 25 u, melted the middle of the stack at 5000 K, held it at 3200 K for 4.5 ps, cooled it to 1400 K in 9 ps and then to 100 K, and relaxed it. r²SCAN at 500 eV (PAW, Γ point, dipole correction) then relaxed it for up to 12 steps, towards 0.12 eV/Å. Atoms tagged 0 stayed where the potentials put them, and those tagged 2 moved as one body. The undoped stacks' and crystalline oxides' values were calculated beforehand in the DFT code, with the same PAW files. A threshold shift is the vacuum step of a blank, which is the same stack with a layer of HfO₂, less this stack's.", "check_against_measurements": "This method missed its check: for six elements, differences between mean shifts were 0.32 V off, where 0.25 was allowed and predicting no change gives 0.44. That supports a large change's direction, and not its size. The other quantities are unchecked.", "limits": "There is no silicon channel, gate metal or fixed charge, and the layer was put at the interface by hand. The potentials have no explicit long-range electrostatics. PET-MAD's energies favour large dipoles more than r²SCAN's do, so it probably exaggerates differences between layers. The slab's free faces can set its gap. The melt's height is fixed by an assumed volume for each oxide, which the added thickness mostly repeats.", "note": "This is one small glass. Its step scatters from glass to glass by 0.6 to 1.2 V, depending on the layer, so only the mean of many is a prediction. A state's shares are as the DFT code divides it among the atoms, and another division would give other shares.", "zero_of_the_shifts": "The blank only adds HfO₂ to HfO₂, which should shift nothing, yet its vacuum step lies 0.26 ± 0.05 V from that of the stack with no layer, for an unknown cause. So the zero of these shifts is unsure by about that much, and those from the blank were mostly more negative than the measured ones.", "threshold_shift_of_all_cells_V": {"mean": -0.439, "standard_error": 0.071, "cells": 127, "mean_from_the_stack_with_no_layer": -0.179}, "r2SCAN": {"vacuum_step_hafnia_less_silica_eV": -1.113, "slab_gap_eV": 4.575, "highest_filled_state_shares": {"O": 0.95, "Si": 0.0, "Hf": 0.05, "La": 0.01, "B": 0.0}, "lowest_empty_state_shares": {"O": 0.08, "Si": 0.0, "Hf": 0.02, "La": 0.89, "B": 0.0}, "threshold_shift_V": -0.663, "largest_force_left_eV_per_angstrom": 0.088, "dopants": {"B": {"effective_coordination_number": 2.97, "oxygen_bond_angstrom": 1.37, "share_of_its_oxygens_on_Si": 0.27, "share_of_its_oxygens_on_Hf": 0.64}, "La": {"effective_coordination_number": 4.98, "oxygen_bond_angstrom": 2.426, "share_of_its_oxygens_on_Si": 0.5, "share_of_its_oxygens_on_Hf": 0.5}}, "Si_O_Si_bridges": 40, "oxygens_on_one_Si": 16, "O_O_bonds": 0}, "structure_from_the_learned_potentials": {"cell_angstrom": [10.5, 10.5, 30.0], "elements": "O O Si O Si Si Si O O O O Si O O O O O O O Si O Si O Si O Si Si O O Si O Si O O O O O Si O O Si O Si Si O O Si O O O O Si Si O O O Si O Si O O O O O O O O Si O Si Si O O O O O Hf O O Hf Hf Hf O O Hf O O O O O Hf O O Hf Hf Hf Hf O O O O O Hf O Hf O O O Hf O O O O O O O Hf Hf Hf Hf Hf O Hf Hf O O O O O O Hf O O Hf O O O Hf O O Hf O O O O O O O O O O La B O B O La B La La O O B O", "tags": "10101110010010010110101010010010010000111011101000000100111001110110001011212111111121122221121212111121122121122222111111212111111121111221111111111111111111111111", "positions_angstrom": [[3.898, 1.689, 10.312], [4.858, 1.587, 7.897], [4.837, 6.643, 9.785], [4.294, 5.002, 6.975], [7.375, 3.459, 14.76], [0.338, 0.798, 13.562], [2.717, 9.502, 13.131], [9.667, 4.363, 6.379], [8.791, 8.791, 8.523], [3.49, 0.418, 13.06], [9.619, 6.216, 8.043], [8.195, 3.984, 7.0], [4.083, 5.491, 10.645], [8.882, 0.385, 5.428], [7.023, 5.058, 6.644], [8.377, 5.202, 10.756], [2.601, 3.229, 6.164], [3.607, 3.12, 12.788], [0.122, 3.869, 10.211], [2.325, 1.642, 6.264], [10.328, 5.943, 12.5], [7.65, 1.052, 6.274], [4.868, 9.16, 18.446], [9.894, 7.629, 8.779], [3.132, 1.809, 15.236], [5.708, 5.776, 7.232], [1.197, 8.036, 6.503], [7.867, 7.172, 12.259], [0.794, 8.129, 8.101], [0.125, 5.529, 6.949], [5.738, 7.648, 10.689], [8.999, 10.402, 8.528], [2.305, 1.253, 7.867], [3.104, 8.394, 11.961], [0.942, 1.291, 5.522], [7.701, 0.554, 7.826], [5.988, 5.991, 8.82], [3.509, 1.893, 8.774], [6.277, 9.135, 12.791], [1.042, 4.116, 15.893], [3.584, 7.265, 13.131], [0.524, 9.231, 5.651], [6.913, 0.482, 15.399], [2.98, 1.896, 13.647], [7.171, 0.924, 18.326], [8.339, 3.732, 8.597], [9.139, 6.423, 11.526], [3.242, 3.494, 8.784], [4.696, 9.592, 7.34], [5.389, 7.23, 6.57], [7.774, 2.646, 6.221], [4.857, 0.524, 6.639], [4.173, 8.086, 7.248], [5.173, 6.865, 13.076], [3.883, 7.493, 8.742], [3.593, 0.827, 5.655], [9.038, 3.888, 10.065], [3.198, 8.414, 14.297], [6.315, 7.642, 12.186], [1.544, 5.079, 7.609], [6.196, 0.616, 5.741], [10.48, 0.912, 15.162], [7.116, 0.508, 11.549], [9.883, 7.354, 10.379], [0.556, 6.672, 5.883], [9.275, 0.397, 10.035], [9.528, 0.892, 12.612], [10.387, 0.167, 6.008], [2.803, 8.039, 6.387], [2.924, 4.26, 7.379], [8.611, 1.128, 11.3], [10.269, 0.291, 7.618], [5.048, 2.827, 21.238], [8.398, 1.038, 21.703], [6.057, 4.563, 22.748], [9.102, 6.31, 18.364], [1.782, 6.31, 23.725], [6.72, 7.586, 17.083], [6.79, 4.472, 15.89], [1.766, 6.392, 19.784], [7.818, 6.013, 16.851], [10.072, 2.775, 16.336], [4.262, 6.805, 18.377], [8.432, 8.132, 21.824], [9.467, 1.061, 23.503], [3.09, 8.486, 17.12], [2.489, 9.968, 21.875], [6.055, 1.063, 22.755], [8.253, 2.811, 23.849], [3.111, 8.061, 23.686], [6.945, 6.316, 22.13], [7.864, 2.842, 19.832], [8.889, 3.838, 17.578], [1.782, 9.807, 23.728], [4.0, 8.075, 21.813], [6.945, 2.812, 22.13], [1.699, 2.86, 19.856], [8.251, 6.305, 23.845], [4.982, 6.327, 21.279], [0.124, 7.13, 20.362], [1.518, 6.825, 17.813], [1.344, 10.236, 17.977], [9.469, 4.561, 23.49], [2.992, 1.116, 19.847], [8.822, 0.788, 19.652], [3.107, 1.059, 23.676], [0.03, 2.803, 22.787], [8.983, 6.464, 15.379], [6.945, 9.813, 22.133], [8.483, 4.443, 21.737], [2.544, 6.231, 21.821], [8.25, 9.807, 23.856], [0.029, 6.309, 22.789], [0.029, 9.807, 22.798], [6.054, 8.063, 22.757], [0.742, 4.556, 24.563], [4.075, 4.577, 21.878], [4.042, 1.069, 21.824], [6.919, 2.867, 17.838], [8.887, 4.711, 19.655], [4.518, 4.829, 18.256], [9.015, 3.431, 14.772], [9.467, 8.061, 23.499], [8.94, 7.936, 19.788], [3.109, 4.563, 23.675], [3.187, 4.638, 16.778], [4.935, 2.785, 17.91], [10.073, 9.693, 20.128], [0.442, 4.495, 19.833], [0.882, 8.393, 16.152], [6.78, 9.432, 17.787], [4.952, 9.822, 21.336], [0.742, 1.061, 24.572], [10.143, 9.966, 16.761], [0.32, 1.528, 20.112], [6.69, 0.665, 13.821], [9.68, 1.26, 17.658], [1.781, 2.808, 23.723], [0.741, 8.056, 24.57], [8.896, 9.042, 18.011], [1.51, 10.058, 19.977], [3.22, 4.574, 19.801], [1.783, 2.866, 17.718], [2.536, 2.885, 21.804], [7.696, 6.32, 20.307], [1.361, 2.014, 13.205], [6.649, 3.435, 13.353], [2.646, 8.245, 20.082], [7.146, 2.076, 15.792], [8.299, 2.668, 10.925], [1.121, 9.875, 13.304], [0.516, 6.291, 14.772], [1.83, 7.906, 17.056], [8.128, 10.056, 15.884], [4.095, 8.107, 18.028], [5.66, 10.442, 16.259], [1.957, 4.584, 11.426], [2.086, 3.883, 16.784], [5.458, 3.134, 11.433], [3.566, 0.767, 17.248], [6.547, 4.822, 18.453], [2.592, 6.014, 13.219], [6.686, 10.398, 12.712], [7.426, 9.585, 20.02]]}, "structure_after_r2SCAN": {"cell_angstrom": [10.5, 10.5, 30.0], "elements": "O O Si O Si Si Si O O O O Si O O O O O O O Si O Si O Si O Si Si O O Si O Si O O O O O Si O O Si O Si Si O O Si O O O O Si Si O O O Si O Si O O O O O O O O Si O Si Si O O O O O Hf O O Hf Hf Hf O O Hf O O O O O Hf O O Hf Hf Hf Hf O O O O O Hf O Hf O O O Hf O O O O O O O Hf Hf Hf Hf Hf O Hf Hf O O O O O O Hf O O Hf O O O Hf O O Hf O O O O O O O O O O La B O B O La B La La O O B O", "tags": "10101110010010010110101010010010010000111011101000000100111001110110001011212111111121122221121212111121122121122222111111212111111121111221111111111111111111111111", "positions_angstrom": [[3.868, 1.65, 10.302], [4.858, 1.587, 7.897], [4.836, 6.671, 9.784], [4.294, 5.002, 6.975], [6.998, 3.969, 14.516], [0.154, 1.12, 13.476], [2.55, 9.811, 13.153], [9.667, 4.363, 6.379], [8.791, 8.791, 8.523], [3.318, 0.724, 13.169], [9.619, 6.216, 8.043], [8.195, 3.984, 7.0], [4.058, 5.536, 10.628], [8.882, 0.385, 5.428], [7.023, 5.058, 6.644], [8.239, 5.279, 10.722], [2.601, 3.229, 6.164], [3.422, 3.383, 12.662], [-0.005, 3.93, 10.289], [2.325, 1.642, 6.264], [10.142, 6.033, 12.517], [7.65, 1.052, 6.274], [4.466, 9.771, 18.226], [9.894, 7.629, 8.779], [2.78, 2.349, 15.157], [5.708, 5.776, 7.232], [1.197, 8.036, 6.503], [7.736, 7.295, 12.228], [0.794, 8.129, 8.101], [0.125, 5.529, 6.949], [5.659, 7.736, 10.685], [8.999, 10.402, 8.528], [2.305, 1.253, 7.867], [3.021, 8.758, 11.967], [0.942, 1.291, 5.522], [7.701, 0.554, 7.826], [5.988, 5.991, 8.82], [3.509, 1.893, 8.774], [6.176, 9.304, 12.825], [0.682, 4.679, 15.595], [3.422, 7.578, 13.112], [0.524, 9.231, 5.651], [6.426, 1.023, 15.057], [2.762, 2.229, 13.572], [6.68, 1.55, 17.989], [8.339, 3.732, 8.597], [8.982, 6.497, 11.506], [3.242, 3.494, 8.784], [4.696, 9.592, 7.34], [5.389, 7.23, 6.57], [7.774, 2.646, 6.221], [4.857, 0.524, 6.639], [4.173, 8.086, 7.248], [4.993, 7.123, 13.099], [3.883, 7.493, 8.742], [3.593, 0.827, 5.655], [8.921, 3.945, 10.094], [2.952, 8.669, 14.303], [6.192, 7.808, 12.203], [1.544, 5.079, 7.609], [6.196, 0.616, 5.741], [10.259, 1.409, 15.034], [7.061, 0.426, 11.339], [9.833, 7.372, 10.379], [0.556, 6.672, 5.883], [9.286, 0.482, 10.001], [9.33, 1.062, 12.567], [10.387, 0.167, 6.008], [2.803, 8.039, 6.387], [2.924, 4.26, 7.379], [8.488, 1.187, 11.202], [10.269, 0.291, 7.618], [4.494, 3.522, 21.008], [7.831, 1.739, 21.48], [5.493, 5.26, 22.517], [8.586, 6.962, 18.157], [1.218, 7.006, 23.494], [6.296, 8.203, 16.694], [6.451, 5.012, 15.641], [1.236, 7.056, 19.577], [7.417, 6.632, 16.561], [9.714, 3.361, 16.196], [3.836, 7.439, 18.128], [7.863, 8.81, 21.599], [8.903, 1.758, 23.272], [2.627, 9.168, 16.974], [1.949, 10.637, 21.658], [5.491, 1.76, 22.524], [7.689, 3.507, 23.618], [2.547, 8.758, 23.455], [6.381, 7.012, 21.899], [7.314, 3.481, 19.556], [8.483, 4.447, 17.355], [1.218, 10.504, 23.497], [3.448, 8.779, 21.586], [6.381, 3.509, 21.899], [1.152, 3.543, 19.649], [7.687, 7.002, 23.614], [4.429, 7.021, 21.042], [-0.369, 7.888, 20.126], [1.084, 7.442, 17.584], [0.86, 10.855, 17.814], [8.905, 5.258, 23.259], [2.454, 1.792, 19.65], [8.258, 1.464, 19.417], [2.543, 1.756, 23.445], [-0.534, 3.5, 22.555], [8.716, 6.97, 15.18], [6.381, 10.51, 21.902], [7.92, 5.104, 21.497], [1.987, 6.916, 21.597], [7.686, 10.504, 23.624], [-0.535, 7.005, 22.558], [-0.535, 10.504, 22.567], [5.49, 8.76, 22.526], [0.178, 5.253, 24.331], [3.519, 5.275, 21.662], [3.488, 1.766, 21.602], [6.442, 3.496, 17.507], [8.316, 5.358, 19.408], [4.066, 5.474, 18.074], [8.612, 3.78, 14.619], [8.903, 8.758, 23.267], [8.404, 8.604, 19.576], [2.545, 5.26, 23.443], [2.772, 5.242, 16.574], [4.484, 3.434, 17.725], [9.506, 10.387, 19.899], [-0.091, 5.182, 19.627], [0.452, 9.034, 15.968], [6.326, 10.03, 17.449], [4.404, 10.524, 21.101], [0.178, 1.758, 24.341], [9.688, 10.572, 16.576], [-0.216, 2.208, 19.908], [6.268, 1.069, 13.439], [9.207, 1.858, 17.454], [1.217, 3.505, 23.492], [0.177, 8.752, 24.339], [8.383, 9.646, 17.772], [0.942, 10.725, 19.792], [2.708, 5.246, 19.58], [1.285, 3.517, 17.508], [1.981, 3.581, 21.583], [7.145, 6.986, 20.081], [1.173, 2.306, 13.012], [6.386, 4.026, 13.067], [2.159, 8.91, 19.846], [6.498, 2.626, 15.44], [8.118, 2.726, 10.884], [0.951, 10.187, 13.28], [0.302, 6.896, 14.648], [1.387, 8.567, 16.884], [7.709, 10.714, 15.592], [3.656, 8.744, 17.825], [5.192, 10.947, 15.924], [1.738, 4.772, 11.524], [1.674, 4.484, 16.547], [5.274, 3.342, 11.238], [3.164, 1.36, 17.18], [6.123, 5.464, 18.167], [2.381, 6.368, 13.129], [6.489, 10.569, 12.53], [6.903, 10.286, 19.797]]}, "run_times": ["melt and quench of 2 cells with the learned potential PET-MAD, 64 runs (164 atoms): 2,577 to 6,967 s each on 4 vCPUs (AMD EPYC, Intel Xeon).", "r²SCAN relaxation, 128 runs (164 atoms): 108 to 1,309 s each on 16 vCPUs (AMD EPYC, Intel Xeon).", "HSE06 single point, 4 runs (164 atoms): 462 to 639 s each on 16 vCPUs (AMD EPYC)."]}